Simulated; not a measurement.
{"formula": "Co3O5F", "space_group": "Pmn2_1", "property": "plasma frequency and Fermi velocity", "method": {"name": "r²SCAN+U (U = 2.3 eV on Co)", "program": "The DFT code and BoltzTraP2 26.3.1", "known_error": "In our tests on 28 metals, its plasma frequencies missed the measured ones by 13% in the median and were mostly too high, most of all in the magnets Fe and FeSn, at 1.7 and 2.6 times the measured."}, "notes": ["BoltzTraP2 interpolated the bands from 576 irreducible k-points. The sums over the Fermi surface are at 300 K, without spin–orbit coupling. The plasma frequency is Drude's, unscreened. All electrons are taken to have one mean free path λ, which isn't calculated. Correlations that make electrons heavier are left out.", "These figures depend on the U, and this method can leave a real Mott insulator metallic.", "These are the figures of the magnetic order that is given, and can change much with that order.", "The remaining notes are on the crystal's structure and ground state.", "r²SCAN+U can choose the wrong magnetic order, or give one to a crystal that really has none."], "caution": "Some of these results are doubtful; see the notes after them.", "structure": {"cell": {"a": 2.844, "b": 4.403, "c": 12.583}, "sites": [["Co", "2a", 0, 0.2243, 0], ["Co", "2a", 0, 0.2274, 0.3216], ["Co", "2a", 0, 0.2688, 0.6605], ["O", "2a", 0, 0.5635, 0.0867], ["O", "2a", 0, 0.5972, 0.7491], ["O", "2a", 0, 0.8944, 0.2351], ["O", "2a", 0, 0.918, 0.9015], ["O", "2a", 0, 0.9379, 0.572], ["F", "2a", 0, 0.584, 0.4205]], "relaxed_in": "r²SCAN+U (U = 2.3 eV on Co)", "starting_structure": "a calculated one from the Materials Project"}, "values": {"plasma_frequency_eV": 1.11, "rms_fermi_velocity_1e5_m_per_s": 1.46, "resistivity_times_mean_free_path_1e-16_ohm_m2": 61.1, "lowest_plasma_frequency_eV": 0.65, "highest_plasma_frequency_eV": 1.53, "resistivity_times_mean_free_path_along_best_axis_1e-16_ohm_m2": 32.2, "resistivity_times_mean_free_path_along_worst_axis_1e-16_ohm_m2": 178, "spin_polarisation_of_current_percent": -100}, "ground_state": {"method": "r²SCAN+U", "program": "dft", "energy_above_hull_meV_per_atom": 170, "magnetic_order": "ferromagnetic"}, "notes_on_the_results": {"notes": ["The plasma frequency is 1.53 eV along b, 0.95 along a and 0.65 along c, with a root mean square of 1.11.", "The resistivity times λ is 32.2 × 10⁻¹⁶ Ω m² along b, 80.4 along a and 178 along c, with a harmonic mean of 61.1.", "The mean plasma frequency is 0.00 eV for the majority spin and 1.11 eV for the minority spin, which add in squares. In these sums the two spins have 0.00 and 0.19 states per eV and atom. With one relaxation time, the current's spin polarisation is 100%, in favour of the minority spin.", "In this method it has few carriers, whose number rests on a slight overlap of the bands, so these figures are only rough.", "The remaining notes are on the crystal's structure and ground state.", "The crystal comes out as a metal with its U, which suits insulators: a U favours moments, and an order of charges or orbitals that would open a gap can be missed."]}, "run_times": {"this_property": ["r²SCAN+U single point with band energies, 6 runs (18 atoms, 546 k-points, spin-polarised): from 44 s (bands at 98 k-points) to 82 s (bands at 320 k-points) on 16 vCPUs (AMD EPYC), summing to 6.8 min.", "BoltzTraP2, band interpolation and Boltzmann transport, 3 runs (18 atoms, 10 bands): from 4 s (98 irreducible k-points) to 5 s (576 irreducible k-points) on 4 vCPUs (AMD EPYC), summing to 14 s.", "Together these used 1.8 vCPU-hours."]}}